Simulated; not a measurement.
{"formula": "HfO2", "space_group": "P4_2/nmc", "property": "a dopant's or impurity's charge states, levels and formation energy", "of": {"defect": "interstitial Ar"}, "series": ["Guests between the atoms in HfO2 (P4_2/nmc)", "Ar between the atoms in different crystals"], "results": {"r²SCAN": {"method": {"name": "r²SCAN supercell at one k-point, searched from several starting structures in PBEsol, corrected for its size, and set against HSE06's band edges", "program": "VASP 6.6.1 for the supercells and the alignment of the band edges, and our DFT code for the host's permittivities, gap in HSE06 and competing phases, with our own scripts for the search, the relaxations and the size correction", "known_error": "As it's run here, against 10 measured levels of interstitials (all in Si or Ge), this method was 0.08 eV off on average, or 7% of the gap (18% at worst), where guessing mid-gap is 27% off. Any that it didn't find in the gap (2) count as at its edge. That passed our mark. The tests of the method as it's run here weren't blind: the calculation, and our rules for which values count, were refined after results on those cases had been seen, though nothing was fitted to them. Formation energies were checked only for 8 interstitial 3d metals in Si, and were 0.43 eV (16%) from measured ones on average, and mostly too low.", "formation_energies": "They are VASP's, and aren't shifted to our DFT code's, since no repeat in that code gave one. Only one of the host's elements is set by our DFT code's formation energy of the host. VASP's PAW files here are lighter, and on 247 binary compounds such files' formation energies differed from our DFT code's by 2% on average, but by up to 0.6 eV an ion in oxides."}, "values": {"stable_charges": null, "transition_levels": null, "formation_energy_with_fermi_level_at_valence_band_top_eV": null, "formation_energy_with_fermi_level_in_mid_gap_eV": null}}, "HSE06": {"method": {"name": "HSE06 supercell at one k-point, with the atoms relaxed from where r²SCAN left them after a search in PBEsol, and corrected for its size", "program": "Our DFT code, after the semilocal runs in VASP 6.6.1, with our own scripts for the search, the relaxations and the size correction", "known_error": "As it's run here, against 9 measured levels of interstitials (all in Si or Ge), this method was 0.13 eV off on average, or 12% of the gap (28% at worst), where guessing mid-gap is 26% off. Any that it didn't find in the gap (2) count as at its edge. That missed our pass mark, since it lacked over a fifth of the levels. It gave no value for 1 more. The tests of the method as it's run here weren't blind: the calculation, and our rules for which values count, were refined after results on those cases had been seen, though nothing was fitted to them."}, "values": {"stable_charges": null, "transition_levels": null}}, "DD-RSH-CAM": {"method": {"name": "DD-RSH-CAM supercell at one k-point, with the atoms relaxed from where r²SCAN left them after a search in PBEsol, and corrected for its size", "program": "Our DFT code, after the semilocal runs in VASP 6.6.1, with our own scripts for the search, the relaxations and the size correction", "known_error": "As it's run here, against 9 measured levels of interstitials (all in Si or Ge), this method was 0.23 eV off on average, or 20% of the gap (54% at worst), and mostly too high, where guessing mid-gap is 26% off. Any that it didn't find in the gap (2) count as at its edge. That missed our pass mark, since it lacked over a fifth of the levels. It gave no value for 1 more. The tests of the method as it's run here weren't blind: the calculation, and our rules for which values count, were refined after results on those cases had been seen, though nothing was fitted to them."}, "values": {"stable_charges": null, "transition_levels": null}}}, "explaining_quantities": {"about": "These are for the first supercell, and the charges that came out stable, except those whose energy is only an estimate. Each functional relaxes from the last one's structure, and stops once it's predicted to gain under 8 meV more (16 in r²SCAN, after its first step), so distances may be a few hundredths of an Å off its own minimum, or still the last one's. One k-point can split bonds that should be equal, by as much as 6% for a soft centre in a narrow gap, and so a splitting of that size doesn't show a real distortion. A guest's move off its site may be false too. Orbitals are Kohn–Sham ones at the supercell's one k-point, which misses the band edges, and count from that functional's own valence-band top with no correction for the cell's charge, so they aren't transition levels. The nearest atoms needn't all be bonded.", "host_band_edges_on_r²SCAN's_structure_with_the_mean_potentials_aligned": {"r²SCAN": {"valence_band_top_eV": 0.0, "conduction_band_bottom_eV": 5.25}, "HSE06": {"valence_band_top_eV": -0.68}}, "r²SCAN": {"moments_and_shares": "within VASP's atomic spheres", "by_charge": {"+2": {"is_settled": false, "nearest_atoms_Å": {"O": [2.34, 2.45, 2.46, 2.46, 2.6, 2.89], "Hf": [2.48, 2.52, 2.64]}, "largest_move_of_a_host_atom_Å": 1.51, "the_cell's_moment_μB": 0, "highest_filled_orbital": {"eV": 0.0, "percent_on_the_guest": 0}, "lowest_empty_orbital": {"eV": 4.86}}, "0": {"is_settled": false, "nearest_atoms_Å": {"O": [2.44, 2.44, 2.44, 2.44, 2.48, 2.48, 2.48, 2.48], "Hf": [2.68, 2.68, 2.68]}, "largest_move_of_a_host_atom_Å": 0.57, "the_cell's_moment_μB": 0, "highest_filled_orbital": {"eV": 0.02, "percent_on_the_guest": 5}, "lowest_empty_orbital": {"eV": 4.81, "percent_on_the_guest": 0}}, "-1": {"is_settled": false, "nearest_atoms_Å": {"O": [2.44, 2.45, 2.45, 2.45, 2.49, 2.49, 2.49, 2.49], "Hf": [2.66, 2.66, 2.66, 2.66]}, "largest_move_of_a_host_atom_Å": 0.57, "the_cell's_moment_μB": 1, "moment_on_the_guest_μB": -0.03, "highest_filled_orbital": {"eV": 4.68, "percent_on_the_guest": 0}, "lowest_empty_orbital": {"eV": 5.04, "percent_on_the_guest": 0}}}}, "HSE06": {"moments_and_shares": "Hirshfeld's and Voronoi's, in our DFT code", "by_charge": {"+2": {"is_settled": false, "nearest_atoms_Å": {"O": [2.35, 2.44, 2.44, 2.45, 2.6, 2.88], "Hf": [2.47, 2.51, 2.63]}, "largest_move_of_a_host_atom_Å": 1.52, "the_cell's_moment_μB": 0, "highest_filled_orbital": {"eV": -0.02, "percent_on_the_guest": 0}, "lowest_empty_orbital": {"eV": 6.2}}, "0": {"is_settled": false, "nearest_atoms_Å": {"O": [2.42, 2.43, 2.43, 2.43, 2.48, 2.48, 2.48, 2.48], "Hf": [2.68, 2.68, 2.68]}, "largest_move_of_a_host_atom_Å": 0.55, "the_cell's_moment_μB": 0, "highest_filled_orbital": {"eV": -0.02, "percent_on_the_guest": 4}, "lowest_empty_orbital": {"eV": 5.93, "percent_on_the_guest": 12}}, "-1": {"is_settled": false, "nearest_atoms_Å": {"O": [2.43, 2.43, 2.43, 2.43, 2.48, 2.48, 2.49, 2.49], "Hf": [2.66, 2.66, 2.66, 2.66]}, "largest_move_of_a_host_atom_Å": 0.55, "the_cell's_moment_μB": 1, "moment_on_the_guest_μB": 0.12, "highest_filled_orbital": {"eV": 5.36, "percent_on_the_guest": 13}, "lowest_empty_orbital": {"eV": 6.14, "percent_on_the_guest": 6}}}}, "DD-RSH-CAM": {"moments_and_shares": "Hirshfeld's and Voronoi's, in our DFT code", "by_charge": {"+2": {"is_settled": false, "nearest_atoms_Å": {"O": [2.36, 2.44, 2.44, 2.45, 2.61, 2.89, 2.93], "Hf": [2.48, 2.52, 2.63]}, "largest_move_of_a_host_atom_Å": 1.53, "the_cell's_moment_μB": 0, "highest_filled_orbital": {"eV": -0.05, "percent_on_the_guest": 0}, "lowest_empty_orbital": {"eV": 7.23, "percent_on_the_guest": 3}}, "0": {"is_settled": false, "nearest_atoms_Å": {"O": [2.42, 2.42, 2.43, 2.43, 2.48, 2.48, 2.48, 2.48], "Hf": [2.68, 2.68]}, "largest_move_of_a_host_atom_Å": 0.55, "the_cell's_moment_μB": 0, "highest_filled_orbital": {"eV": -0.05, "percent_on_the_guest": 4}, "lowest_empty_orbital": {"eV": 6.94, "percent_on_the_guest": 12}}, "-1": {"is_settled": false, "nearest_atoms_Å": {"O": [2.43, 2.43, 2.43, 2.43, 2.49, 2.49, 2.49, 2.49], "Hf": [2.66, 2.66, 2.66, 2.66]}, "largest_move_of_a_host_atom_Å": 0.54, "the_cell's_moment_μB": 1, "moment_on_the_guest_μB": 0.12, "highest_filled_orbital": {"eV": 5.79, "percent_on_the_guest": 13}, "lowest_empty_orbital": {"eV": 7.12, "percent_on_the_guest": 7}}}}}, "structure": {"host": {"relaxed_in": "r²SCAN", "relaxed_by": "our DFT code", "origin_choice": 2, "cell": {"a": 3.576, "c": 5.202}, "sites": [["Hf", "2a", 0.75, 0.25, 0.75], ["O", "4d", 0.25, 0.25, 0.0538]], "starting_structure": "a calculated one from the Materials Project"}, "defect_in_r²SCAN": {"supercell_vectors_Å": [[3.576, 7.153, -5.202], [3.576, 7.153, 5.202], [7.153, -3.576, -5.202]], "the_16_nearest_atoms_from_the_guest_by_charge_Å": {"+2, not settled": [["O", -1.82, 1.35, -0.59], ["O", 1.36, -1.63, -1.22], ["O", 1.14, 1.94, -0.99], ["O", -0.92, 0.05, 2.28], ["Hf", -1.14, -1.96, 1.02], ["Hf", 1.14, 0.21, -2.24], ["O", 0.83, -1.95, 1.5], ["Hf", -0.84, 2.27, 1.06], ["O", 2.85, 0.2, -0.42], ["O", 1.0, 2.1, 1.78], ["O", -0.85, 0.15, -2.82], ["O", -2.52, -1.53, -0.7], ["Hf", 2.64, -1.64, 0.6], ["O", 2.5, 0.08, 2.09], ["Hf", 2.68, 1.98, 0.55], ["Hf", -2.73, 0.11, -2.07]], "0, not settled": [["O", 2.3, -0.02, -0.8], ["O", -0.03, -2.3, 0.8], ["O", -2.31, 0.03, -0.81], ["O", 0.02, 2.31, 0.81], ["O", 0.3, -1.71, -1.77], ["O", -1.72, -0.3, 1.76], ["O", 1.71, 0.32, 1.77], ["O", -0.31, 1.72, -1.76], ["Hf", 1.79, -1.98, -0.1], ["Hf", 1.98, 1.8, 0.09], ["Hf", -1.99, -1.79, 0.09], ["Hf", -1.8, 1.99, -0.09], ["Hf", -0.01, 0.01, 2.92], ["Hf", -0.01, 0.01, -2.92], ["O", -0.11, -1.91, 3.5], ["O", 3.39, -1.76, 1.17]], "-1, not settled": [["O", -0.03, -2.31, 0.8], ["O", -2.3, 0.03, -0.82], ["O", 2.31, -0.03, -0.81], ["O", 0.03, 2.31, 0.81], ["O", -1.73, -0.27, 1.77], ["O", -0.27, 1.73, -1.77], ["O", 1.73, 0.28, 1.77], ["O", 0.28, -1.72, -1.78], ["Hf", 1.79, -1.96, -0.09], ["Hf", -1.97, -1.79, 0.08], ["Hf", -1.79, 1.96, -0.09], ["Hf", 1.96, 1.8, 0.08], ["Hf", 0.0, 0.01, 2.9], ["Hf", 0.0, 0.0, -2.9], ["O", -0.11, -1.91, 3.49], ["O", 1.92, -0.1, -3.5]]}}}, "notes": {"on all the methods": ["Charges from +2 to −4 were calculated, in a supercell of 60 atoms whose images lie 9.5 Å apart. There, at one mean-value k-point, away from Γ, VASP relaxed 16 defect structures with PBEsol, and then, with r²SCAN, the best at each charge that the defect held. A relaxation stops, often at its first step in the second functional, once it is predicted to gain under 4 meV more in the first or 8 meV in the second (16 after its first step), and that gain is counted. One that runs out of steps may have up to 50 meV left. The size correction (after Kumagai and Oba) uses a static permittivity of 17 to 175 by axis.", "At a charge of +2, 0, −3 and −4 at least one starting structure didn't settle, or moved atoms too far out for this cell, and is left out.", "Only its likeliest places were calculated, so a lower one may have been missed.", "A guest that takes a host atom's site, and leaves that atom between the others, can count as this defect too, but the search often misses such forms. The values aren't compared with those of the two as separate defects, which may cost less.", "Only the nearest neighbours are listed, so longer bonds may be left out.", "Every value leaves out spin–orbit coupling, which in r²SCAN hardly changes the host's gap.", "The host was relaxed with its symmetry kept. On a coarser k-mesh that both codes took, VASP's gap with the supercell's PAW files differs from our DFT code's in HSE06 by −0.059 eV (−0.9%), and in DD-RSH-CAM by −0.156 eV (−2.1%). The conduction-band bottom is set by our DFT code's gap, so depths below it from VASP's cells would change by as much against VASP's own.", "DD-RSH-CAM's share of exact exchange comes from the electronic permittivity in r²SCAN, and wasn't made self-consistent. Fitted to the screening in the random-phase approximation on r²SCAN's bands, its inverse range is 1.53 Å⁻¹.", "The search can miss a lower structure. In the quickest 59 settled defects of a random sample, twelve further random starting structures at each charge that they held lowered the least energy at some Fermi level by over 0.1 eV in 8, in r²SCAN's first supercell, and by up to 1.3 eV (26% of that gap). This record's search had no such random structures.", "To scale any error here, 0.1 eV is 1.6% of this crystal's gap in HSE06. The tests and other runs of ours that the methods' notes cite mostly used earlier builds of the programs."], "on r²SCAN": ["Where this defect is positive or negative, the Ar atom itself probably stays neutral, and the carriers lie mostly on the host's atoms, so those levels aren't Ar's own. It wasn't tested whether the same distortion would hold them without the Ar, and no barrier to it was calculated.", "The band edges are HSE06's, by our DFT code, 6.4 eV apart, with the top placed by VASP. Aligned by the mean electrostatic potential, HSE06's valence-band top lies 0.68 eV below r²SCAN's, and its conduction-band bottom 0.43 eV above r²SCAN's, whose gap is 5.25 eV with the supercell's settings. Unless it is said below, a deep level stays put while those edges move, so its depth changes by that edge's shift.", "The defect's levels aren't settled, since at a charge of −2 and −3 a rearrangement reached the far half of the cell. Started from the same rearrangement, the perfect supercell gains nothing that matters in PBEsol, so the rearrangement is the defect's own, and reaches too far for this cell.", "The study goes on without counting those runs of the defect, so none of the numbers below is settled. That leaves no calculated state at a charge of −2 and −3, though one there may be stable. It may lie far lower, so any formation energy below may be far too high, and any charge beyond those that were calculated is a guess.", "At a charge of −1, with one unpaired electron and 80% of the atoms' spin on four Hf, it has 8 O at 2.44 to 2.49 Å and 6 Hf at 2.66 to 2.90 Å. At a charge of +2, it has 5 O at 2.34 to 2.60 Å and 3 Hf at 2.48 to 2.64 Å, and one O atom has moved 1.5 Å away from it, and two O have formed a bond of 1.46 Å.", "Its luminescence isn't settled, since its levels aren't, so these numbers are only for information. The atoms then move, by 1.1 amu^½ Å in mass-weighted distance, and give 0.52 eV to phonons, so the emission peaks at 4.94 eV. Of that relaxation, 0.41 eV is the correction for the cell's size, mostly for the ions' polarisation beyond it. The motion and its forces are only those within the cell. By the forces that set off that motion, the phonons' mean energy is 73 meV, and so the Huang–Rhys factor is 7.1. That makes the band 0.46 eV wide at half its height in the cold, and 0.49 eV at 300 K. The two states' parabolas cross 11.8 eV up, which is the classical barrier to capture without light. Any error in HSE06's gap passes into these energies.", "These further numbers aren't settled. States at a charge of −2 and −3 aren't counted, since a rearrangement reached the far half of the cell. If they are counted, then by r²SCAN's own states, at +2, +1, 0, −1, −2 and −3, (−1/−2) lies 0.65 eV below the conduction-band bottom, and (−2/−3) lies 0.55 eV below the conduction-band bottom.", "The chemical potentials rest on energies at 0 K in r²SCAN, by our DFT code, of the elements, the host and any competing phases, each relaxed within its symmetry and searched for lower magnetic states in small cells. Those phases were picked from lists of known and predicted crystals by earlier calculations and learned potentials' estimates, so one may have been missed. Unmeasured cells that seem to be only the host with a little of the guest weren't counted."], "on HSE06": ["Where this defect is positive, the Ar atom itself probably stays neutral, and the carriers lie mostly on the host's atoms, so those levels aren't Ar's own. It wasn't tested whether the same distortion would hold them without the Ar, and no barrier to it was calculated.", "The defect's levels aren't settled, since at a charge of −2 and −3 a rearrangement reached the far half of the cell. Started from the same rearrangement, the perfect supercell gains nothing that matters in PBEsol, so the rearrangement is the defect's own, and reaches too far for this cell. The study goes on without counting those runs of the defect, so none of the numbers below is settled. That leaves no calculated state at a charge of −2 and −3, though one there may be stable. It may lie far lower, so any formation energy below may be far too high, and any charge beyond those that were calculated is a guess.", "Our DFT code then relaxed the perfect cell and six of the defect's structures in HSE06, on the same lattice. The perfect cell's atoms moved by up to 0.02 Å, which gained 0.04 eV, and the defect's structures were given the same moves beforehand. The valence-band top and the gap of 6.33 eV are HSE06's by our DFT code for the crystal's own cell, whose atoms were relaxed likewise, but on a k-mesh and with its symmetry kept. That narrowed the gap by 0.03 eV.", "At each structure's end our DFT code searched for a lower electronic state, with the net spin free. The atoms were held in that search, so it can miss a state that is lower only once they have moved. For the states that count it found none more than 0.03 eV lower.", "As the Fermi level rises through the gap, the defect's charge goes from +2 to 0, then −1. (+2/0) lies 2.00 eV above the valence-band top and 4.33 eV below the conduction-band bottom.", "At a charge of −1, with one unpaired electron and 76% of the atoms' spin on four Hf and one Ar, it has 8 O at 2.43 to 2.49 Å and 6 Hf at 2.66 to 2.90 Å. At a charge of +2, it has 5 O at 2.35 to 2.60 Å and 3 Hf at 2.47 to 2.63 Å, and one O atom has moved 1.5 Å away from it, and two O have formed a bond of 1.41 Å.", "The defect's own relaxation in HSE06 gained 0.08 eV at +2, 0.04 eV at +1, 0.03 eV at 0 and 0.03 eV at −1.", "Its luminescence isn't settled, since its levels aren't, so these numbers are only for information. The atoms then move, by 1.2 amu^½ Å in mass-weighted distance, and give 0.54 eV to phonons, so the emission peaks at 5.15 eV. Of that relaxation, 0.42 eV is the correction for the cell's size, mostly for the ions' polarisation beyond it. The motion and its forces are only those within the cell. By the forces that set off that motion, the phonons' mean energy is 68 meV, and so the Huang–Rhys factor is 7.8. That makes the band 0.45 eV wide at half its height in the cold, and 0.48 eV at 300 K. The two states' parabolas cross 12.4 eV up, which is the classical barrier to capture without light. Any error in HSE06's gap passes into these energies.", "These further numbers aren't settled. States at a charge of −2 and −3 aren't counted, since a rearrangement reached the far half of the cell before the hybrid's own relaxation. If they are counted, then by HSE06's own states, at +2, +1, 0, −1, −2 and −3, (−1/−2) lies 0.46 eV below the conduction-band bottom, and (−2/−3) lies 0.42 eV below the conduction-band bottom."], "on DD-RSH-CAM": ["Where this defect is positive, the Ar atom itself probably stays neutral, and the carriers lie mostly on the host's atoms, so those levels aren't Ar's own. It wasn't tested whether the same distortion would hold them without the Ar, and no barrier to it was calculated.", "The defect's levels aren't settled, since at a charge of −2 and −3 a rearrangement reached the far half of the cell. Started from the same rearrangement, the perfect supercell gains nothing that matters in PBEsol, so the rearrangement is the defect's own, and reaches too far for this cell. The study goes on without counting those runs of the defect, so none of the numbers below is settled. That leaves no calculated state at a charge of −2 and −3, though one there may be stable. It may lie far lower, so any formation energy below may be far too high, and any charge beyond those that were calculated is a guess.", "Our DFT code then relaxed the perfect cell and six of the defect's structures in DD-RSH-CAM, on the same lattice. The perfect cell's atoms moved by up to 0.02 Å, which gained 0.02 eV, and the defect's structures were given the same moves beforehand. The valence-band top and the gap of 7.35 eV are DD-RSH-CAM's by our DFT code for the crystal's own cell, whose atoms were relaxed likewise, but on a k-mesh and with its symmetry kept. That narrowed the gap by 0.01 eV. DD-RSH-CAM's share of exact exchange falls from 100% at short range to 21% at long range, which is the inverse of the crystal's electronic permittivity, and is half way between at 0.3 Å. Where a band edge is made of d levels whose shell isn't full, DD-RSH-CAM's gap can be far too wide: by 1 to 3 eV in the monoxides from MnO to NiO (Liu et al., 2020, J. Phys.: Condens. Matter 32, 015502). In our tests it is 0.7 eV too wide in TiO₂, whose shell is empty, and in LiCoO₂, whose cobalt has no moment, it is 6.5 eV where HSE06 gives 4.2.", "At each structure's end our DFT code searched for a lower electronic state, with the net spin free. The atoms were held in that search, so it can miss a state that is lower only once they have moved. For the states that count it found none more than 0.03 eV lower.", "It takes more than one electron at once (negative U), and there the charge +1 lies 0.87 eV higher. (0/−1) lies 6.40 eV above the valence-band top and 0.95 eV below the conduction-band bottom.", "That puts (+2/0) 4.49 eV and (0/−1) 0.90 eV below HSE06's conduction-band bottom.", "At a charge of −1, with one unpaired electron and 77% of the atoms' spin on four Hf and one Ar, it has 8 O at 2.43 to 2.49 Å and 6 Hf at 2.66 to 2.90 Å. At a charge of +2, it has 5 O at 2.36 to 2.61 Å and 3 Hf at 2.48 to 2.63 Å, and one O atom has moved 1.5 Å away from it, and two O have formed a bond of 1.39 Å.", "The defect's own relaxation in DD-RSH-CAM gained 0.10 eV at +2, 0.04 eV at +1, 0.02 eV at 0 and 0.03 eV at −1.", "At a charge of −1 the defect can capture a hole from the valence-band top, which frees 6.40 eV. Its luminescence isn't settled, since its levels aren't, so these numbers are only for information. The atoms then move, by 1.2 amu^½ Å in mass-weighted distance, and give 0.55 eV to phonons, so the emission peaks at 5.85 eV. Of that relaxation, 0.42 eV is the correction for the cell's size, mostly for the ions' polarisation beyond it. The motion and its forces are only those within the cell. By the forces that set off that motion, the phonons' mean energy is 70 meV, and so the Huang–Rhys factor is 7.7. That makes the band 0.46 eV wide at half its height in the cold, and 0.49 eV at 300 K. The two states' parabolas cross 15.7 eV up, which is the classical barrier to capture without light. Any error in DD-RSH-CAM's gap passes into these energies.", "These further numbers aren't settled. States at a charge of −2 and −3 aren't counted, since a rearrangement reached the far half of the cell before the hybrid's own relaxation. If they are counted, then by DD-RSH-CAM's own states, at +2, +1, 0, −1, −2 and −3, (−1/−2) lies 0.85 eV below the conduction-band bottom, and (−2/−3) lies 0.69 eV below the conduction-band bottom."]}, "run_times": ["HSE06 single point, with a search for lower states, in our DFT code, 2 runs (60 to 61 atoms): 157 to 285 s each on 8 vCPUs (AMD EPYC).", "HSE06 relaxation, with a search for lower states, in our DFT code, 7 runs (60 to 61 atoms): 189 to 6,731 s each on 8 vCPUs (AMD EPYC, Intel Xeon).", "HSE06 band edges of the host in our DFT code (6 atoms): 10 s on 16 vCPUs (AMD EPYC).", "HSE06 relaxation of the host's own cell in our DFT code (6 atoms): 26 s on 8 vCPUs (Intel Xeon).", "HSE06 band edges of the host in our DFT code (6 atoms): 33 s on 8 vCPUs (Intel Xeon).", "DD-RSH-CAM single point, with a search for lower states, in our DFT code, 2 runs (60 to 61 atoms): 274 to 470 s each on 8 vCPUs (AMD EPYC, Intel Xeon).", "DD-RSH-CAM relaxation, with a search for lower states, in our DFT code, 7 runs (60 to 61 atoms): 292 to 3,914 s each on 8 vCPUs (AMD EPYC, Intel Xeon).", "DD-RSH-CAM band edges of the host in our DFT code (6 atoms): 11 s on 16 vCPUs (AMD EPYC).", "DD-RSH-CAM relaxation of the host's own cell in our DFT code (6 atoms): 35 s on 8 vCPUs (AMD EPYC).", "DD-RSH-CAM band edges of the host in our DFT code (6 atoms): 24 s on 8 vCPUs (AMD EPYC)."]}